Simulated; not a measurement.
{"formula": "C6H12Ga4O18P6", "space_group": "P-1", "property": "orbital make-up of the electronic states", "method": {"name": "r²SCAN+rVV10, with Löwdin's projections of the states", "program": "our DFT code", "known_error": "In our tests on 61 crystals, our DFT code and VASP agreed within 0.05 eV on a centre and 1 point on a share nine times in ten, but another choice of orbitals often changes a share by 10 to 60% of itself, and typically moves a centre by 0.1 eV, or by 0.3 for an early metal's d and 0.7 for a metal's p."}, "notes": ["Our DFT code projects the states on free atoms' orbitals, made orthogonal by Löwdin's method, and our own script averages over energy, so counts and shares are approximate.", "A shell's centre is the mean energy of the middle 80% of its filled states, over all its element's atoms, and its marks are the means around their 10% and 90% points. Its count includes its share of the bonds, so a formally empty shell has one too.", "What a shell has below the lowest energy that is counted, as in the 2s bands of N, O and F, is left out, so its count can be short.", "Energies are from the valence-band top, and states are counted down to −12 eV, or −17 for Ga 4s. A shell may have gaps between its marks, so its centre is a mean and needn't be a level. Weight in a distant band can pull a mark far out, and the centre too.", "The shares of the highest filled and the lowest empty state are means over any states that are degenerate with them. Those within 0.3 eV can differ, since a flatter band nearby can outweigh that state.", "The rest of the states lies in shells that aren't named, such as most elements' outer s, or in no orbital, as between the atoms.", "The remaining notes are on the crystal's structure and ground state.", "The gap in r²SCAN+rVV10 is typically 20 to 30% too narrow, by our tests."], "values": {"filled_shells": {"Ga 4s": {"electrons_per_atom": 0.5, "centre_eV": -7.49, "lower_mark_eV": -9.3, "upper_mark_eV": -3.6}, "Ga 4p": {"electrons_per_atom": 0.8, "centre_eV": -4.83, "lower_mark_eV": -7.5, "upper_mark_eV": -1.8}, "H 1s": {"electrons_per_atom": 0.7, "centre_eV": -4.36, "lower_mark_eV": -9.6, "upper_mark_eV": -1.6}, "C 2p": {"electrons_per_atom": 3.4, "centre_eV": -3.75, "lower_mark_eV": -7.1, "upper_mark_eV": -1.0}, "P 3p": {"electrons_per_atom": 1.3, "centre_eV": -5.03, "lower_mark_eV": -8.5, "upper_mark_eV": -2.4}, "O 2p": {"electrons_per_atom": 5.0, "centre_eV": -2.7, "lower_mark_eV": -6.6, "upper_mark_eV": -0.6}}, "shares_within_0.3_eV_of_the_valence_band_top_percent": {"O 2p": 75, "C 2p": 16, "H 1s": 2, "P 3p": 2, "Ga 4p": 1, "the rest": 5}, "shares_within_0.3_eV_of_the_conduction_band_bottom_percent": {"Ga 4s": 35, "H 1s": 11, "O 2p": 8, "P 3p": 4, "C 2p": 4, "Ga 4p": 3, "the rest": 35}, "shares_of_the_highest_filled_state_percent": {"O 2p": 81, "C 2p": 12, "P 3p": 1, "H 1s": 1, "the rest": 4}, "shares_of_the_lowest_empty_state_percent": {"Ga 4s": 35, "H 1s": 13, "O 2p": 7, "C 2p": 4, "P 3p": 3, "Ga 4p": 1, "the rest": 37}}, "structure": {"cell": {"a": 5.083, "b": 7.991, "c": 12.293, "alpha": 91.52, "beta": 100.61, "gamma": 90.55}, "sites": [["Ga", "2i", 0.0051, 0.1147, 0.2389], ["Ga", "2i", 0.4569, 0.4408, 0.6901], ["H", "2i", -0.0298, 0.3863, 0.9596], ["H", "2i", 0.0589, 0.8334, 0.042], ["H", "2i", 0.2386, 0.8944, 0.4882], ["H", "2i", 0.4318, 0.1421, 0.9466], ["H", "2i", 0.4148, 0.9839, 0.6131], ["H", "2i", 0.4642, 0.3608, 0.9487], ["C", "2i", 0.0534, 0.2709, 0.9318], ["C", "2i", 0.3535, 0.2578, 0.9775], ["C", "2i", 0.4382, 0.934, 0.5316], ["P", "2i", 0.004, 0.7331, 0.2169], ["P", "2i", 0.3646, 0.2512, 0.4494], ["P", "2i", 0.4416, 0.2592, 0.1256], ["O", "2i", 0.0889, 0.2062, 0.3764], ["O", "2i", 0.1111, 0.0997, 0.7483], ["O", "2i", 0.1454, 0.4156, 0.7475], ["O", "2i", 0.2567, 0.7761, 0.8517], ["O", "2i", 0.2904, 0.1106, 0.1662], ["O", "2i", 0.3029, 0.7296, 0.2642], ["O", "2i", 0.3046, 0.3153, 0.5587], ["O", "2i", 0.3725, 0.4268, 0.1726], ["O", "2i", 0.475, 0.6308, 0.6097]], "relaxed_in": "r²SCAN+rVV10", "starting_structure": "a measured one from the Crystallography Open Database"}, "ground_state": {"method": "r²SCAN+rVV10", "program": "our DFT code", "energy_above_hull_meV_per_atom": 9, "magnetic_order": "none"}, "run_times": {"this_property": ["Our DFT code, r²SCAN+rVV10 single point with density of states (46 atoms, 60 k-points, 385-point k-mesh for the density of states): 1.9 min on 16 vCPUs (AMD EPYC)."]}}